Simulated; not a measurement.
{"film": "amorphous Ga–Zn oxide (Ga:Zn = 2:1)", "defect": "an oxygen vacancy", "method": "Plane-wave PAW DFT in VASP 6.6.1, with the potentials In_d, Ga_d_GW, Zn, O and H, at 450 eV, in a periodic amorphous cell of about 72 metal atoms, made self-consistent at the one k-point (¼, ¼, ¼). Each run begins with a rough one in PBEsol, which in a charged cell gives a BRMIX warning, as it starts from neutral atoms. Every run is a single point at a structure that r²SCAN relaxed in our DFT code, in a cell that a learned potential had quenched. A defect's structure is a minimum from a search about one site. It needn't be the lowest there, nor its charge the stable one. The cell has one defect for about 100 O, and a uniform background cancels any charge. Its O are matched to the perfect film's by the least movement, which also names any vacant site, and a distance from the defect is from the nearest of that site and its H. r²SCAN and LAK are meta-GGAs, and HSE06 is a screened hybrid. A quadrupole coupling, as NMR sees it, is C_Q = eQV_zz/h, where V_zz is the largest principal value in size of the electric field gradient at the nucleus, with the atoms at rest and no spin. η is that tensor's asymmetry, from 0 to 1, and near 1 the sign of C_Q means little. Q is 2.85783 for ²H, −25.58 for ¹⁷O, 772 for ¹¹⁵In, 107 for ⁷¹Ga and 122 for ⁶⁷Zn, in mb (Pyykkö, Mol. Phys. 116, 1328, 2018), the last good to 8%. The cores are frozen, so their polarisation is left out. The atoms described are any H, any hydroxyl's O, the nearest metal to any H on metal and, where electrons are trapped, the nearby metal or pair of metals whose spheres gain most s electrons in r²SCAN. Beside an H, those must also match the metals that hold the electrons in our DFT code. If that leaves no O or no metal, the most changed one is added, which is that within 4 Å whose 1s level the defect moves most, up or down. In, Ga and Zn count as bonded to O within 2.65, 2.35 and 2.5 Å, and to H within 2.45, 2.2 and 2.25, and H to O within 1.3.", "film's_making": "The film is modelled by 8 cubic, periodic and stoichiometric cells of 168 atoms, with no surface and no hydrogen of their own. A learned potential cooled each from a melt, at 10 K/ps from 1,900 to 700 K, at no pressure. r²SCAN relaxed the cells to zero pressure, though a cube keeps a shear stress of about 1 GPa, and aged them: it put a vacancy (neutral, and +2) or a proton at each O, or a hydride beside each metal atom, relaxed, undid that and relaxed again, and kept any form that was over 0.04 eV lower with no O–O or metal–metal bond. A wider search can still find lower ones. A sputtered or ALD film isn't made so, and its structure may differ.", "known_errors": "Against PySCF's r²SCAN with all electrons in 11 small molecules, the gradients at In, Ga and Zn were on average 10 to 12% too small with the usual potentials, and 2 to 4% with semicore ones, which free the next s and p shells. With either they were about 4% too small at O, and 3% too large at H. In four cells of amorphous InGaZnO₄, semicore potentials raised In's by 10%, Ga's by 9% and Zn's by 4%. No value here is corrected for that. In five defects' cells with the usual potentials, a cutoff of 600 eV or four k-points moved an element's in r²SCAN by under 1% on average. No larger cell was tried, and no second code has repeated a film.", "lab_check": "Against seven measured couplings of Zn, Ga and O in crystalline oxides and hydroxides, r²SCAN's median miss was 20%, which misses our bar of 15%, LAK's 20% and HSE06's 18%. r²SCAN's were 20 to 26% too small at three Ga, 43% at the one Zn, and up to 17% too large at three O. With semicore potentials, which we tried afterwards, its median miss was 18%. We found none at In or H, or in a film.", "series": "Quadrupole couplings: oxygen vacancies in amorphous Ga–Zn oxide (Ga:Zn = 2:1)", "cell": {"name": "cell 1, site 114", "atoms_with_no_defect": "Ga48 Zn24 O96", "side_Å": 12.83, "film's_density_g/cm³": 5.08}, "charge": "0", "metals_about_the_vacant_site_in_the_perfect_film": "Ga3", "atoms_within_4_Å_of_the_defect_or_described_below,_by_their_numbers_in_this_cell,_xyz_in_Å": "the vacant site: 0.00 0.00 0.00; Ga 32: 1.01 -0.28 1.00; Ga 45: -0.09 1.42 -0.65; Ga 20: -1.54 -1.60 0.44; O 86: -0.04 -1.90 1.46; O 159: 1.49 0.95 -1.96; O 84: -1.83 1.93 0.23; O 147: -1.45 -2.14 -1.30; O 109: -1.06 1.31 -2.37; O 139: -2.46 -0.39 1.57; O 108: 1.32 0.56 2.61; O 133: 2.80 -1.01 0.98; O 149: 0.55 3.15 -0.22; O 136: 1.87 -2.33 -1.45; Ga 30: -2.28 1.48 1.96; Zn 58: 0.22 -2.39 -2.38; Ga 33: 0.39 0.87 -3.44; O 91: 3.43 1.63 -0.11; O 112: -0.95 2.15 3.03; O 161: 0.21 -0.97 -3.79; Ga 27: 3.29 1.23 -1.90; Zn 63: -0.03 0.63 3.95; Zn 60: 2.40 3.18 0.41", "nuclei": [{"nucleus": "¹⁷O of atom 133", "is": "the most changed O within 4 Å", "neighbours_(and_how_many_O_each_metal_has)": "Ga at 1.85 Å (4 O), Ga at 1.86 Å (4 O), Ga at 1.93 Å (3 O)", "from_the_defect_Å": 3.13, "in_the_perfect_film": "Ga at 1.84 Å (4 O), Ga at 1.87 Å (4 O), Ga at 1.88 Å (4 O)", "moved_from_there_Å": 0.21, "in_the_perfect_film_in_r²SCAN": {"C_Q_MHz": 5.63, "η": 0.05}, "C_Q_MHz": {"r²SCAN": 6.0, "LAK": 5.65, "HSE06": 6.19}, "η": {"r²SCAN": 0.19, "LAK": 0.19, "HSE06": 0.19}}, {"nucleus": "⁷¹Ga of atom 32", "is": "a metal with a share of the trapped electrons", "neighbours": "O at 1.84, 1.93 and 1.99 Å; nearest metal Ga at 2.61 Å", "from_the_defect_Å": 1.45, "in_the_perfect_film": "O at 1.79, 1.84, 1.84 and 1.91 Å; nearest metal Ga at 2.77 Å", "moved_from_there_Å": 0.46, "s_electrons_gained_in_r²SCAN": 0.1, "in_the_perfect_film_in_r²SCAN": {"C_Q_MHz": 23.5, "η": 0.52}, "C_Q_MHz": {"r²SCAN": -25.7, "LAK": -27.0, "HSE06": -26.9}, "η": {"r²SCAN": 0.74, "LAK": 0.71, "HSE06": 0.72}}, {"nucleus": "⁷¹Ga of atom 45", "is": "a metal with a share of the trapped electrons", "neighbours": "O at 1.90, 1.98, 2.01 and 2.11 Å; nearest metal Ga at 2.61 Å", "from_the_defect_Å": 1.56, "in_the_perfect_film": "O at 1.86, 1.86, 1.90, 2.00 and 2.04 Å; nearest metal Ga at 2.83 Å", "moved_from_there_Å": 0.33, "s_electrons_gained_in_r²SCAN": 0.07, "in_the_perfect_film_in_r²SCAN": {"C_Q_MHz": -11.2, "η": 0.72}, "C_Q_MHz": {"r²SCAN": -10.3, "LAK": -11.5, "HSE06": -10.8}, "η": {"r²SCAN": 0.51, "LAK": 0.47, "HSE06": 0.5}}], "other_atoms_within_4_Å": {"columns": "the atom (and its neighbours), its distance from the defect in Å, C_Q in MHz in the perfect film in r²SCAN, the same here in r²SCAN, LAK and HSE06, and η here in r²SCAN", "rows": ["Ga 20 (4 O) 2.26 -20.0 30.1 30.4 31.0 0.72", "O 86 (Ga3) 2.40 5.13 5.61 5.18 5.84 0.45", "O 159 (Ga3) 2.64 5.57 5.06 4.68 5.26 0.42", "O 84 (Ga3) 2.67 5.56 5.71 5.29 5.89 0.04", "O 147 (Ga2Zn) 2.89 5.66 5.63 5.21 5.81 0.86", "O 109 (Ga3) 2.91 4.94 5.25 4.83 5.49 0.88", "O 139 (Ga3) 2.94 6.11 6.31 5.88 6.52 0.32", "O 108 (Ga2Zn) 2.98 5.86 5.82 5.51 5.99 0.39", "O 149 (Ga2Zn) 3.21 6.05 5.72 5.29 5.96 0.67", "O 136 (GaZn2) 3.32 -4.08 -3.99 -3.78 -4.12 0.93", "Ga 30 (4 O) 3.35 15.7 18.0 18.0 18.7 0.89", "Zn 58 (4 O) 3.38 -16.0 -15.8 -15.9 -16.2 0.64", "Ga 33 (4 O) 3.57 -13.1 -10.3 -10.4 -10.8 0.20", "O 91 (Ga2Zn) 3.80 5.25 5.16 4.87 5.31 0.42", "O 112 (Ga2Zn) 3.84 4.52 -4.47 -4.28 -4.59 0.95", "O 161 (Ga2Zn) 3.92 6.16 6.15 5.73 6.33 0.20", "Ga 27 (4 O) 4.00 -9.5 -9.4 -9.4 -9.7 0.77", "Zn 63 (4 O) 4.00 -28.4 -28.6 -28.7 -30.1 0.62", "Zn 60 (4 O) 4.00 -10.0 -11.9 -12.0 -12.1 0.46"]}, "run_times": ["r²SCAN ground state, with core levels and field gradients, in VASP, 2 runs (167 to 168 atoms): 493 to 550 s each on 16 vCPUs (Intel Xeon).", "LAK ground state, with core levels and field gradients, in VASP (167 atoms): 790 s on 16 vCPUs (AMD EPYC).", "HSE06 ground state, with core levels and field gradients, in VASP (167 atoms): 2,924 s on 16 vCPUs (Intel Xeon)."]}